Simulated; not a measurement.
{"formula": "CdHf2TeO8", "space_group": "Cmmm", "property": "Bader charges", "method": {"name": "r²SCAN, with Bader's analysis of the density", "program": "our DFT code", "known_error": "In our tests on over 100 crystals, our DFT code's and VASP's mean charges of an element differed by 0.01 e in the median, and by about 0.3 e at most, in perchlorates, where our DFT code's match a calculation with all the electrons."}, "notes": ["A Bader charge is not an oxidation state: in a salt it's usually smaller, and in an alloy it also counts how the atoms share the space.", "Our own script averages the atoms' charges, and gives any maximum of the density on a bond between two like atoms of a non-metal or metalloid to those atoms.", "The values leave out spin–orbit coupling.", "The remaining notes are on the crystal's structure and ground state.", "The gap in r²SCAN is typically 20 to 30% too narrow, by our tests."], "values": {"mean_charges_e": {"Cd": 1.39, "Hf": 2.74, "Te": 3.51, "O": -1.3}, "mean_basin_volumes_Å3": {"Cd": 13.7, "Hf": 10.3, "Te": 8.3, "O": 13.4}}, "structure": {"cell": {"a": 6.74, "b": 6.799, "c": 6.548}, "sites": [["Cd", "2a", 0, 0, 0], ["Hf", "4l", 0, 0.5, 0.2444], ["Te", "2d", 0, 0, 0.5], ["O", "4i", 0, 0.3177, 0], ["O", "4j", 0, 0.2884, 0.5], ["O", "8o", 0.1962, 0, 0.2887]], "relaxed_in": "r²SCAN", "starting_structure": "a calculated one from the Alexandria database"}, "ground_state": {"method": "r²SCAN", "program": "our DFT code", "energy_above_hull_meV_per_atom": 34, "magnetic_order": "none"}, "run_times": {"this_property": ["Our DFT code, r²SCAN single point with Bader charges (12 atoms, 256 k-points): 35 s on 4 vCPUs (Intel Xeon)."]}}